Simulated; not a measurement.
{"formula": "Y5Rh2Pd", "space_group": "I4/mcm", "property": "orbital make-up of the electronic states", "method": {"name": "r²SCAN, with Löwdin's projections of the states", "program": "our DFT code", "known_error": "In our tests on 61 crystals, our DFT code and VASP agreed within 0.05 eV on a centre and 1 point on a share nine times in ten, but another choice of orbitals often changes a share by 10 to 60% of itself, and typically moves a centre by 0.1 eV, or by 0.3 for an early metal's d and 0.7 for a metal's p."}, "notes": ["Our DFT code projects the states on free atoms' orbitals, made orthogonal by Löwdin's method, and our own script averages over energy, so counts and shares are approximate.", "A shell's centre is the mean energy of the middle 80% of its filled states, over all its element's atoms, and its marks are the means around their 10% and 90% points. Its count includes its share of the bonds, so a formally empty shell has one too.", "Energies are from the Fermi level, and states are counted down to −12 eV, or −17 for Y 4d. A shell may have gaps between its marks, so its centre is a mean and needn't be a level. Weight in a distant band can pull a mark far out, and the centre too.", "Densities of states are of both spins, and are converged to about 5%, except beside narrow peaks and in dips. Those at the Fermi level are averaged over about 0.1 eV, so beside a steep edge they take in its tail.", "The rest of the states lies in shells that aren't named, such as most elements' outer s, or in no orbital, as between the atoms. Most metals' empty p shells aren't projected on, so their neighbours' counts and shares take in part of that weight.", "The d shell of Y is wide enough to take in part of the neighbours' states, so its weight in the filled states and at the Fermi level can be too high."], "caution": "The crystal's structure or ground state is in some doubt; see the notes after the results.", "structure": {"cell": {"a": 7.503, "c": 13.691}, "sites": [["Y", "4c", 0, 0, 0], ["Y", "16l", 0.1665, 0.6665, 0.14], ["Rh", "8h", 0.365, 0.865, 0], ["Pd", "4a", 0, 0, 0.25]], "relaxed_in": "r²SCAN", "starting_structure": "a calculated one from the Alexandria database"}, "values": {"filled_shells": {"Y 4d": {"electrons_per_atom": 1.9, "centre_eV": -2.02, "lower_mark_eV": -3.6, "upper_mark_eV": -0.2}, "Rh 4d": {"electrons_per_atom": 8.4, "centre_eV": -2.68, "lower_mark_eV": -3.5, "upper_mark_eV": -1.7}, "Pd 4d": {"electrons_per_atom": 9.3, "centre_eV": -3.13, "lower_mark_eV": -3.5, "upper_mark_eV": -2.5}}, "states_at_the_fermi_level_per_eV_per_atom": 0.83, "mean_states_per_eV_per_atom_in_ranges_from_the_fermi_level": {"−1.5 to 0 eV": 0.55, "−0.3 to 0 eV": 0.76, "0 to 0.3 eV": 0.74, "0 to 1.5 eV": 1.13}, "shares_at_the_fermi_level_percent": {"Y 4d": 70, "Rh 4d": 7, "Pd 4d": 2, "the rest": 21}, "states_at_the_fermi_level_per_eV_per_atom_of_its_element": {"Y 4d": 0.94, "Rh 4d": 0.23, "Pd 4d": 0.15}}, "ground_state": {"method": "r²SCAN", "program": "our DFT code", "energy_above_hull_meV_per_atom": 29, "magnetic_order": "ferromagnetic", "kind_of_order_is_decided_in_this_method": false}, "notes_on_the_results": {"notes": ["Within 1.5 eV of the Fermi level the density of states, per eV and atom and averaged over about 0.1 eV, is highest (1.52) at +0.90 eV. Within 1.5 eV of the Fermi level it is lowest (0.38) at −1.05 eV.", "The remaining notes are on the crystal's structure and ground state.", "The magnetic order is undecided, since the lowest states are too close to rank with confidence. DFT often gives a metal weak moments that the real one lacks, so this one's may not be real."]}, "run_times": {"this_property": ["Our DFT code, r²SCAN single point with density of states (16 atoms, 6×6×6 k-mesh, 10×10×10 k-mesh for the density of states, spin-polarised): 1.7 min on 16 vCPUs (Intel Xeon)."]}}